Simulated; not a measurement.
{"formula": "CuZr4Se8", "space_group": "F-43m", "property": "Bader charges", "method": {"name": "r²SCAN, with Bader's analysis of the density", "program": "our DFT code", "known_error": "In our tests on over 100 crystals, our DFT code's and VASP's mean charges of an element differed by 0.01 e in the median, and by about 0.3 e at most, in perchlorates, where our DFT code's match a calculation with all the electrons."}, "notes": ["A Bader charge is not an oxidation state: in a salt it's usually smaller, and in an alloy it also counts how the atoms share the space.", "Our own script averages the atoms' charges, and gives any maximum of the density on a bond between two like atoms of a non-metal or metalloid to those atoms.", "Electrons between the atoms, as in an electride, count as an atom's unless the density has a maximum there."], "values": {"mean_charges_e": {"Cu": 0.49, "Zr": 1.99, "Se": -1.06}, "mean_basin_volumes_Å3": {"Cu": 15.4, "Zr": 13.7, "Se": 31.5}}, "structure": {"cell": {"a": 10.876}, "sites": [["Cu", "4a", 0, 0, 0], ["Zr", "16e", 0.378, 0.378, 0.378], ["Se", "16e", 0.1271, 0.1271, 0.1271], ["Se", "16e", 0.6245, 0.6245, 0.6245]], "relaxed_in": "r²SCAN", "starting_structure": "a calculated one, made by putting other elements into a structure from the Materials Project or the Crystallography Open Database and relaxing it with the learned potential PET-OMat"}, "ground_state": {"method": "r²SCAN", "program": "our DFT code", "energy_above_hull_meV_per_atom": 25, "magnetic_order": "none"}, "run_times": {"this_property": ["Our DFT code, r²SCAN single point with Bader charges (13 atoms, 7×7×7 k-mesh): 41 s on 4 vCPUs (AMD EPYC)."]}}